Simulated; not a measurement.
{"material": "amorphous B₂O₃ on Si", "family": "amorphous insulators on silicon, germanium and other cubic channels", "design": {"channel": "Si", "host": "B", "guest": null, "share": 0.1, "nitrogen": 0}, "what": "one periodic stack of amorphous B₂O₃ and Si(001), with two interfaces", "formula": "B58O103Si88", "method": "A stack is periodic, with two abrupt interfaces on Si(001), and has no native oxide, interlayer, hydrogen or fixed charge. The insulator has just enough extra anions to take the electrons of the faces' cut bonds. The insulator was melted and quenched between the faces by the learned potential PET-MAD, with every mass set to 25 u, under restraints that keep the channel whole, its back bonds free of anions, the anions apart and the film unpolarised. Then r²SCAN relaxed it for up to about eight steps at one k-point, with the channel's inner planes held, and lined up the two sides by the potentials at their atoms. The insulator's edges are medians over 6 cells of the glass alone, which PET-MAD quenched and r²SCAN relaxed. They are from PBE0 with 1/ε∞ of exact exchange, in one snapshot of PET-MAD's zero-point and 300 K vibrations. The channel's edges are HSE06's at r²SCAN's lattice, with the valence edge raised as spin–orbit coupling raises r²SCAN's. The code is our DFT code, but for the channel's lattice and spin–orbit shift and the glass's ε∞, which are VASP's.", "check_against_measurements": {"summary": "This method failed its check, against internal photoemission from one group on 12 channels and photoemission from seven groups on silicon. Between channels, a change in the insulator's conduction edge over the channel's valence edge was 0.68 eV off (root mean square), where 0.5 was allowed and predicting no change gives 0.70. A change of insulator was 0.69 eV off for electrons, against 0.64, and 0.87 for holes, against 0.92. Without silica, both were about twice as far off as predicting no change. Against internal photoemission, the conduction edges of insulators other than silica lay 0.5 eV too low on silicon, on average, and 0.5 eV too high on germanium. Barriers for holes were 0.7 eV too high on average, and Al₂O₃'s and HfO₂'s on silicon 0.9 to 2.3 eV too high. Nine of the alloy channels weren't compared, SiGe among them. The channel's gap, which the barrier for electrons subtracts, is unchecked, as are the density, the permittivity and the bonds.", "properties": {}}, "caveats": ["The potential feels no long-range field, and it sets where the ions near the interface end up, and so the interface's dipole. Melting eight pairs again in r²SCAN moved their mean barriers by up to 0.7 eV, and the standard errors leave that out.", "A stack has a gap if r²SCAN gives it over 0.3 eV at its one k-point. The others are averaged in, and the mean is unsound if they are the majority.", "By our own rule, a cell is partly crystallised if its cations' strongest Bragg peak is over half a perfect crystal's. Glassy ones have 0.15 to 0.4 of it, and some lie between.", "The hybrid's gaps of these glasses can miss those of real films by about 2 eV either way. Silica's is 9.9 eV against a measured 8.9 (Afanas'ev and Stesmans, 2000)."], "this_stack": {"electron_barrier_ev": 4.262, "hole_barrier_ev": 5.004, "r2scan_gap_at_one_k_point_ev": 0.738}, "mean_of_all_stacks": {"electron_barrier_ev": 3.426, "hole_barrier_ev": 5.84, "percent_with_a_gap": 100.0}, "partly_crystallised": false, "strongest_bragg_peak_of_the_cations": 0.132, "mean_atom_of_the_channel_faces": {"bonds_to_insulator_anions": 1.938, "bonds_to_insulator_cations": 0.0, "bonds_along_the_face": 0.0, "share_with_under_four_bonds": 0.062}, "largest_force_left_ev_angstrom": 0.151, "quench_ps": 13.8, "structure_from_learned_potential": {"lattice_angstrom": [[10.88, 0.0, 0.0], [0.0, 10.88, 0.0], [0.0, 0.0, 35.266]], "sites_fractional": [["Si", 0.9725, 0.9651, 0.3879], ["Si", 0.2662, 0.2704, 0.3909], ["Si", 0.0173, 0.5137, 0.3838], ["Si", 0.2314, 0.7196, 0.3858], ["Si", 0.5081, 0.0226, 0.3874], ["Si", 0.724, 0.2174, 0.385], ["Si", 0.4721, 0.4645, 0.3734], ["Si", 0.7611, 0.7625, 0.3829], ["Si", 0.126, 0.3676, 0.3484], ["Si", 0.3692, 0.1301, 0.3487], ["Si", 0.1273, 0.8733, 0.3499], ["Si", 0.3739, 0.6266, 0.345], ["Si", 0.6299, 0.3625, 0.3446], ["Si", 0.8739, 0.1151, 0.3493], ["Si", 0.6177, 0.8782, 0.3488], ["Si", 0.8715, 0.6201, 0.3464], ["Si", 0.9976, 0.2455, 0.3103], ["Si", 0.2487, 0.0003, 0.3103], ["Si", 0.0011, 0.7492, 0.3092], ["Si", 0.2456, 0.4951, 0.3081], ["Si", 0.4944, 0.2449, 0.3076], ["Si", 0.747, 0.9974, 0.309], ["Si", 0.5015, 0.7521, 0.3086], ["Si", 0.7486, 0.4981, 0.3081], ["Si", 0.125, 0.125, 0.2699], ["Si", 0.375, 0.375, 0.2699], ["Si", 0.125, 0.625, 0.2699], ["Si", 0.375, 0.875, 0.2699], ["Si", 0.625, 0.125, 0.2699], ["Si", 0.875, 0.375, 0.2699], ["Si", 0.625, 0.625, 0.2699], ["Si", 0.875, 0.875, 0.2699], ["Si", 0.0, 0.0, 0.2314], ["Si", 0.25, 0.25, 0.2314], ["Si", 0.0, 0.5, 0.2314], ["Si", 0.25, 0.75, 0.2314], ["Si", 0.5, 0.0, 0.2314], ["Si", 0.75, 0.25, 0.2314], ["Si", 0.5, 0.5, 0.2314], ["Si", 0.75, 0.75, 0.2314], ["Si", 0.125, 0.375, 0.1928], ["Si", 0.375, 0.125, 0.1928], ["Si", 0.125, 0.875, 0.1928], ["Si", 0.375, 0.625, 0.1928], ["Si", 0.625, 0.375, 0.1928], ["Si", 0.875, 0.125, 0.1928], ["Si", 0.625, 0.875, 0.1928], ["Si", 0.875, 0.625, 0.1928], ["Si", 0.0, 0.25, 0.1543], ["Si", 0.25, 0.0, 0.1543], ["Si", 0.0, 0.75, 0.1543], ["Si", 0.25, 0.5, 0.1543], ["Si", 0.5, 0.25, 0.1543], ["Si", 0.75, 0.0, 0.1543], ["Si", 0.5, 0.75, 0.1543], ["Si", 0.75, 0.5, 0.1543], ["Si", 0.125, 0.125, 0.1157], ["Si", 0.375, 0.375, 0.1157], ["Si", 0.125, 0.625, 0.1157], ["Si", 0.375, 0.875, 0.1157], ["Si", 0.625, 0.125, 0.1157], ["Si", 0.875, 0.375, 0.1157], ["Si", 0.625, 0.625, 0.1157], ["Si", 0.875, 0.875, 0.1157], ["Si", 0.9974, 0.0053, 0.0755], ["Si", 0.2521, 0.244, 0.0761], ["Si", 0.0035, 0.5009, 0.0772], ["Si", 0.2449, 0.7504, 0.0765], ["Si", 0.5017, 0.0011, 0.0771], ["Si", 0.7468, 0.249, 0.0769], ["Si", 0.4988, 0.5026, 0.0777], ["Si", 0.7518, 0.7456, 0.0781], ["Si", 0.1212, 0.368, 0.0391], ["Si", 0.3835, 0.1243, 0.036], ["Si", 0.1242, 0.8801, 0.0372], ["Si", 0.3678, 0.6195, 0.0389], ["Si", 0.6243, 0.3789, 0.0397], ["Si", 0.863, 0.124, 0.0358], ["Si", 0.6217, 0.8656, 0.0411], ["Si", 0.8819, 0.6294, 0.0388], ["Si", 0.9668, 0.2763, 0.0008], ["Si", 0.2785, 0.9743, 0.0], ["Si", 0.9763, 0.7795, 0.9991], ["Si", 0.2673, 0.4694, 0.0016], ["Si", 0.4873, 0.2771, 0.9987], ["Si", 0.7543, 0.969, 0.0006], ["Si", 0.4776, 0.7613, 0.0027], ["Si", 0.7694, 0.4878, 0.0036], ["O", 0.2084, 0.2175, 0.4271], ["O", 0.4571, 0.7007, 0.8828], ["O", 0.6669, 0.8964, 0.9066], ["B", 0.6063, 0.9658, 0.9327], ["B", 0.8503, 0.9047, 0.696], ["O", 0.4473, 0.7586, 0.7166], ["O", 0.7582, 0.2154, 0.6791], ["O", 0.9874, 0.4922, 0.4293], ["B", 0.8144, 0.5311, 0.6001], ["O", 0.7925, 0.0337, 0.5702], ["B", 0.8721, 0.6015, 0.7845], ["B", 0.3896, 0.9672, 0.7716], ["O", 0.7819, 0.3558, 0.4837], ["O", 0.7642, 0.3445, 0.5488], ["B", 0.2258, 0.3266, 0.7931], ["O", 0.7407, 0.6284, 0.5913], ["B", 0.5028, 0.6922, 0.6883], ["B", 0.4505, 0.3308, 0.7996], ["O", 0.8074, 0.0535, 0.6359], ["B", 0.4997, 0.5838, 0.8868], ["O", 0.3173, 0.9014, 0.7476], ["O", 0.4455, 0.9085, 0.8652], ["O", 0.3395, 0.6562, 0.4898], ["B", 0.0611, 0.5495, 0.4561], ["O", 0.5922, 0.4092, 0.5104], ["O", 0.5078, 0.9362, 0.78], ["O", 0.8285, 0.2376, 0.8615], ["O", 0.2826, 0.3161, 0.59], ["B", 0.9011, 0.6873, 0.4832], ["B", 0.1403, 0.0844, 0.6012], ["O", 0.9399, 0.5402, 0.5973], ["O", 0.6502, 0.7874, 0.5549], ["O", 0.8663, 0.8607, 0.3966], ["O", 0.6893, 0.8255, 0.783], ["O", 0.0858, 0.1546, 0.5723], ["B", 0.2253, 0.0694, 0.9247], ["B", 0.4753, 0.7904, 0.8564], ["B", 0.784, 0.922, 0.8949], ["O", 0.7369, 0.3342, 0.7391], ["B", 0.2678, 0.6356, 0.459], ["O", 0.9673, 0.113, 0.8247], ["O", 0.2221, 0.0361, 0.962], ["B", 0.4144, 0.9194, 0.5164], ["B", 0.951, 0.7126, 0.6924], ["O", 0.0349, 0.7266, 0.9604], ["B", 0.3314, 0.8034, 0.7237], ["O", 0.7803, 0.2845, 0.4218], ["O", 0.6973, 0.6934, 0.419], ["O", 0.757, 0.4239, 0.6108], ["O", 0.9988, 0.9084, 0.845], ["O", 0.7562, 0.612, 0.8023], ["O", 0.6727, 0.186, 0.9061], ["O", 0.8392, 0.6536, 0.6895], ["O", 0.0125, 0.6282, 0.4822], ["B", 0.7541, 0.3756, 0.4471], ["O", 0.7379, 0.8469, 0.693], ["B", 0.4087, 0.9663, 0.8973], ["O", 0.4552, 0.2935, 0.8372], ["O", 0.3748, 0.3725, 0.9883], ["O", 0.3788, 0.379, 0.3968], ["O", 0.2038, 0.5233, 0.9633], ["O", 0.5379, 0.7006, 0.9646], ["B", 0.0611, 0.701, 0.9235], ["O", 0.9562, 0.5148, 0.7816], ["O", 0.5623, 0.2391, 0.9608], ["B", 0.733, 0.7209, 0.6915], ["O", 0.4947, 0.3166, 0.9027], ["B", 0.9839, 0.8896, 0.5062], ["B", 0.115, 0.9638, 0.4522], ["B", 0.8048, 0.1016, 0.6719], ["O", 0.6658, 0.0042, 0.9651], ["O", 0.8667, 0.8769, 0.9875], ["B", 0.6075, 0.6078, 0.9494], ["B", 0.0138, 0.4137, 0.7959], ["O", 0.3624, 0.9891, 0.4887], ["O", 0.525, 0.7628, 0.8221], ["O", 0.3687, 0.9223, 0.5527], ["B", 0.3774, 0.2523, 0.5741], ["O", 0.2247, 0.9949, 0.5973], ["B", 0.1304, 0.4913, 0.9333], ["B", 0.743, 0.3267, 0.587], ["O", 0.7954, 0.6234, 0.4753], ["O", 0.9952, 0.3314, 0.6064], ["O", 0.4849, 0.9937, 0.9276], ["B", 0.2618, 0.4338, 0.6028], ["B", 0.7458, 0.7426, 0.5759], ["B", 0.9805, 0.8442, 0.8767], ["O", 0.2831, 0.7178, 0.4294], ["B", 0.5776, 0.2491, 0.9221], ["O", 0.0951, 0.1452, 0.6333], ["O", 0.2442, 0.5735, 0.6717], ["O", 0.5703, 0.2546, 0.7171], ["O", 0.1567, 0.0051, 0.8131], ["B", 0.486, 0.3951, 0.5307], ["O", 0.4775, 0.3074, 0.5576], ["B", 0.4051, 0.5901, 0.5156], ["B", 0.0991, 0.2544, 0.933], ["O", 0.7011, 0.4825, 0.4329], ["B", 0.7652, 0.7292, 0.7857], ["O", 0.1602, 0.1684, 0.9121], ["O", 0.3796, 0.1278, 0.5723], ["B", 0.7318, 0.6003, 0.443], ["B", 0.3467, 0.577, 0.6495], ["B", 0.0287, 0.4517, 0.6008], ["B", 0.6966, 0.2642, 0.7081], ["B", 0.7729, 0.1549, 0.8846], ["O", 0.3449, 0.0738, 0.787], ["B", 0.9197, 0.2241, 0.834], ["O", 0.343, 0.356, 0.7821], ["O", 0.9568, 0.8386, 0.695], ["O", 0.2914, 0.0083, 0.8981], ["O", 0.5078, 0.8411, 0.5086], ["O", 0.1112, 0.3735, 0.9223], ["B", 0.0529, 0.2229, 0.6042], ["B", 0.3224, 0.0165, 0.5736], ["B", 0.8622, 0.9318, 0.5636], ["O", 0.375, 0.8632, 0.9894], ["B", 0.4744, 0.3664, 0.8675], ["O", 0.4442, 0.9721, 0.4259], ["B", 0.7698, 0.1014, 0.602], ["O", 0.0793, 0.5822, 0.9123], ["B", 0.346, 0.975, 0.4507], ["O", 0.6237, 0.6612, 0.6918], ["O", 0.8225, 0.0391, 0.8877], ["O", 0.9596, 0.9468, 0.5391], ["B", 0.0411, 0.0125, 0.828], ["O", 0.7053, 0.5592, 0.9685], ["O", 0.0265, 0.2181, 0.9624], ["O", 0.1163, 0.626, 0.3853], ["O", 0.8627, 0.8265, 0.8907], ["O", 0.0193, 0.0032, 0.4298], ["O", 0.8812, 0.7208, 0.769], ["O", 0.2251, 0.7578, 0.7094], ["O", 0.7151, 0.2134, 0.6004], ["O", 0.9513, 0.3303, 0.8167], ["O", 0.8509, 0.0299, 0.7001], ["O", 0.8447, 0.8187, 0.5801], ["O", 0.4949, 0.6438, 0.5373], ["B", 0.5503, 0.756, 0.5343], ["O", 0.1373, 0.413, 0.7883], ["O", 0.23, 0.9639, 0.4364], ["O", 0.355, 0.4978, 0.6194], ["B", 0.613, 0.3183, 0.7491], ["O", 0.5806, 0.5566, 0.9155], ["O", 0.8966, 0.8066, 0.4931], ["B", 0.2325, 0.0983, 0.802], ["O", 0.0529, 0.6413, 0.69], ["O", 0.5606, 0.3473, 0.7821], ["B", 0.1764, 0.66, 0.6906], ["O", 0.0736, 0.7899, 0.8964], ["O", 0.4614, 0.4916, 0.8636], ["O", 0.1488, 0.4875, 0.5989], ["O", 0.8692, 0.3849, 0.9883], ["B", 0.7108, 0.3694, 0.5155], ["O", 0.4444, 0.6517, 0.6564], ["O", 0.3869, 0.4672, 0.5207], ["O", 0.0909, 0.9155, 0.487], ["O", 0.6184, 0.1202, 0.399], ["O", 0.1863, 0.5394, 0.4558], ["B", 0.5706, 0.8411, 0.7948], ["O", 0.194, 0.2158, 0.8078]]}, "structure_after_r2scan": {"lattice_angstrom": [[10.88, 0.0, 0.0], [0.0, 10.88, 0.0], [0.0, 0.0, 35.266]], "sites_fractional": [["Si", 0.9713, 0.9734, 0.3852], ["Si", 0.2726, 0.2693, 0.3905], ["Si", 0.0234, 0.5234, 0.3843], ["Si", 0.2364, 0.7292, 0.3815], ["Si", 0.5098, 0.0312, 0.387], ["Si", 0.7266, 0.2237, 0.386], ["Si", 0.4688, 0.4668, 0.3706], ["Si", 0.7653, 0.7674, 0.3829], ["Si", 0.1257, 0.3689, 0.3506], ["Si", 0.3733, 0.1341, 0.3474], ["Si", 0.1279, 0.8817, 0.3484], ["Si", 0.3748, 0.6299, 0.3421], ["Si", 0.6337, 0.3678, 0.3453], ["Si", 0.8715, 0.1216, 0.3482], ["Si", 0.6177, 0.8808, 0.3502], ["Si", 0.8733, 0.6237, 0.3468], ["Si", 0.9994, 0.249, 0.3101], ["Si", 0.2522, 0.0041, 0.3092], ["Si", 0.0029, 0.7514, 0.3089], ["Si", 0.2439, 0.493, 0.3081], ["Si", 0.4982, 0.2488, 0.3072], ["Si", 0.7462, 0.9984, 0.3089], ["Si", 0.5055, 0.7557, 0.3079], ["Si", 0.7514, 0.501, 0.308], ["Si", 0.125, 0.125, 0.2699], ["Si", 0.375, 0.375, 0.2699], ["Si", 0.125, 0.625, 0.2699], ["Si", 0.375, 0.875, 0.2699], ["Si", 0.625, 0.125, 0.2699], ["Si", 0.875, 0.375, 0.2699], ["Si", 0.625, 0.625, 0.2699], ["Si", 0.875, 0.875, 0.2699], ["Si", 0.0, 0.0, 0.2314], ["Si", 0.25, 0.25, 0.2314], ["Si", 0.0, 0.5, 0.2314], ["Si", 0.25, 0.75, 0.2314], ["Si", 0.5, 0.0, 0.2314], ["Si", 0.75, 0.25, 0.2314], ["Si", 0.5, 0.5, 0.2314], ["Si", 0.75, 0.75, 0.2314], ["Si", 0.125, 0.375, 0.1928], ["Si", 0.375, 0.125, 0.1928], ["Si", 0.125, 0.875, 0.1928], ["Si", 0.375, 0.625, 0.1928], ["Si", 0.625, 0.375, 0.1928], ["Si", 0.875, 0.125, 0.1928], ["Si", 0.625, 0.875, 0.1928], ["Si", 0.875, 0.625, 0.1928], ["Si", 0.0, 0.25, 0.1543], ["Si", 0.25, 0.0, 0.1543], ["Si", 0.0, 0.75, 0.1543], ["Si", 0.25, 0.5, 0.1543], ["Si", 0.5, 0.25, 0.1543], ["Si", 0.75, 0.0, 0.1543], ["Si", 0.5, 0.75, 0.1543], ["Si", 0.75, 0.5, 0.1543], ["Si", 0.125, 0.125, 0.1157], ["Si", 0.375, 0.375, 0.1157], ["Si", 0.125, 0.625, 0.1157], ["Si", 0.375, 0.875, 0.1157], ["Si", 0.625, 0.125, 0.1157], ["Si", 0.875, 0.375, 0.1157], ["Si", 0.625, 0.625, 0.1157], ["Si", 0.875, 0.875, 0.1157], ["Si", 0.9987, 0.0042, 0.0757], ["Si", 0.2519, 0.2448, 0.076], ["Si", 0.0043, 0.5003, 0.0775], ["Si", 0.2461, 0.7501, 0.0768], ["Si", 0.5023, 0.0007, 0.0772], ["Si", 0.7482, 0.2481, 0.0771], ["Si", 0.4996, 0.5021, 0.078], ["Si", 0.7515, 0.7461, 0.0781], ["Si", 0.1226, 0.37, 0.0385], ["Si", 0.3841, 0.1245, 0.0362], ["Si", 0.1263, 0.8797, 0.0373], ["Si", 0.3703, 0.6208, 0.0393], ["Si", 0.6257, 0.3789, 0.0402], ["Si", 0.8659, 0.1238, 0.0358], ["Si", 0.6232, 0.8673, 0.0406], ["Si", 0.8826, 0.6288, 0.0395], ["Si", 0.9682, 0.2766, 0.0008], ["Si", 0.281, 0.9742, 0.0002], ["Si", 0.9779, 0.7777, 0.0003], ["Si", 0.2711, 0.4721, 0.0018], ["Si", 0.4879, 0.2782, 0.9998], ["Si", 0.7594, 0.9691, 0.0007], ["Si", 0.4791, 0.7624, 0.0028], ["Si", 0.7716, 0.4869, 0.0045], ["O", 0.2367, 0.2096, 0.4285], ["O", 0.4624, 0.6961, 0.8856], ["O", 0.6838, 0.9191, 0.9015], ["B", 0.6209, 0.9724, 0.9306], ["B", 0.8558, 0.9087, 0.6923], ["O", 0.4423, 0.7598, 0.7039], ["O", 0.8362, 0.2416, 0.6932], ["O", 0.0058, 0.5076, 0.4308], ["B", 0.8111, 0.5916, 0.5923], ["O", 0.8061, 0.0968, 0.576], ["B", 0.878, 0.6036, 0.7785], ["B", 0.3812, 0.9553, 0.7647], ["O", 0.7998, 0.3585, 0.4854], ["O", 0.7924, 0.3523, 0.5512], ["B", 0.2401, 0.3468, 0.7871], ["O", 0.7388, 0.6917, 0.5863], ["B", 0.5012, 0.7097, 0.6734], ["B", 0.4688, 0.3488, 0.7991], ["O", 0.8442, 0.0961, 0.6416], ["B", 0.4995, 0.5773, 0.8895], ["O", 0.3122, 0.8865, 0.7404], ["O", 0.4446, 0.9019, 0.8667], ["O", 0.3636, 0.6973, 0.4845], ["B", 0.0781, 0.5839, 0.4532], ["O", 0.632, 0.4525, 0.5158], ["O", 0.4847, 0.9138, 0.7817], ["O", 0.851, 0.2755, 0.8682], ["O", 0.2704, 0.3686, 0.5691], ["B", 0.9142, 0.7214, 0.4809], ["B", 0.1393, 0.159, 0.6074], ["O", 0.9356, 0.5972, 0.5851], ["O", 0.6593, 0.8587, 0.5507], ["O", 0.8719, 0.8648, 0.3962], ["O", 0.6574, 0.7899, 0.7715], ["O", 0.0432, 0.2098, 0.5861], ["B", 0.2395, 0.082, 0.9264], ["B", 0.4802, 0.7851, 0.8591], ["B", 0.8018, 0.95, 0.8922], ["O", 0.7626, 0.391, 0.7416], ["B", 0.2861, 0.6654, 0.4558], ["O", 0.0266, 0.1736, 0.8399], ["O", 0.225, 0.0353, 0.9619], ["B", 0.389, 0.9684, 0.5147], ["B", 0.9506, 0.7204, 0.6763], ["O", 0.0342, 0.7208, 0.9617], ["B", 0.326, 0.7963, 0.714], ["O", 0.7861, 0.2885, 0.4231], ["O", 0.7084, 0.7004, 0.4206], ["O", 0.7536, 0.4857, 0.6029], ["O", 0.0506, 0.9648, 0.8585], ["O", 0.778, 0.6199, 0.8035], ["O", 0.6889, 0.2112, 0.9086], ["O", 0.8376, 0.6688, 0.6691], ["O", 0.0301, 0.6843, 0.4715], ["B", 0.7704, 0.3815, 0.4488], ["O", 0.742, 0.8578, 0.6867], ["B", 0.417, 0.9696, 0.8978], ["O", 0.4729, 0.2968, 0.8348], ["O", 0.3766, 0.3733, 0.9883], ["O", 0.3787, 0.3845, 0.3956], ["O", 0.2157, 0.53, 0.9627], ["O", 0.5397, 0.701, 0.9648], ["B", 0.0725, 0.7098, 0.9251], ["O", 0.9829, 0.5409, 0.7801], ["O", 0.5623, 0.2416, 0.9615], ["B", 0.7333, 0.7349, 0.6775], ["O", 0.4918, 0.3051, 0.9016], ["B", 0.9753, 0.9305, 0.505], ["B", 0.1079, 0.9853, 0.4491], ["B", 0.846, 0.1234, 0.6795], ["O", 0.6804, 0.0058, 0.9632], ["O", 0.8699, 0.8751, 0.9876], ["B", 0.6072, 0.6045, 0.9513], ["B", 0.0368, 0.4475, 0.8002], ["O", 0.3409, 0.0296, 0.4848], ["O", 0.5355, 0.7553, 0.8256], ["O", 0.3266, 0.9672, 0.5491], ["B", 0.3712, 0.2979, 0.5608], ["O", 0.2149, 0.0667, 0.5979], ["B", 0.138, 0.5014, 0.9335], ["B", 0.7677, 0.3703, 0.5889], ["O", 0.8169, 0.6423, 0.476], ["O", 0.01, 0.4138, 0.6144], ["O", 0.4976, 0.9942, 0.9271], ["B", 0.255, 0.4874, 0.5809], ["B", 0.7507, 0.8074, 0.5723], ["B", 0.01, 0.8798, 0.8828], ["O", 0.2986, 0.7348, 0.4235], ["B", 0.5816, 0.255, 0.9233], ["O", 0.1408, 0.2407, 0.6383], ["O", 0.2474, 0.5941, 0.6523], ["O", 0.6496, 0.2305, 0.7335], ["O", 0.1677, 0.0363, 0.8093], ["B", 0.5152, 0.4387, 0.5287], ["O", 0.485, 0.343, 0.5516], ["B", 0.4365, 0.6386, 0.5101], ["B", 0.106, 0.265, 0.9352], ["O", 0.7238, 0.4916, 0.4355], ["B", 0.7478, 0.7074, 0.7757], ["O", 0.1844, 0.1899, 0.916], ["O", 0.3632, 0.174, 0.5603], ["B", 0.7507, 0.6108, 0.4448], ["B", 0.3478, 0.613, 0.6297], ["B", 0.0288, 0.5167, 0.5924], ["B", 0.7593, 0.2828, 0.7197], ["B", 0.7901, 0.1854, 0.8875], ["O", 0.343, 0.0735, 0.7719], ["B", 0.9512, 0.2718, 0.844], ["O", 0.3618, 0.3748, 0.7819], ["O", 0.9604, 0.8414, 0.6871], ["O", 0.3055, 0.0251, 0.8988], ["O", 0.496, 0.9067, 0.5113], ["O", 0.1032, 0.3854, 0.925], ["B", 0.058, 0.3008, 0.6139], ["B", 0.2985, 0.0702, 0.5687], ["B", 0.8649, 0.9943, 0.5633], ["O", 0.3772, 0.8639, 0.9885], ["B", 0.4785, 0.3624, 0.8675], ["O", 0.4369, 0.9892, 0.4248], ["B", 0.8033, 0.1561, 0.6097], ["O", 0.0969, 0.5952, 0.9112], ["B", 0.333, 0.001, 0.4471], ["O", 0.6223, 0.6798, 0.6757], ["O", 0.8362, 0.0686, 0.8857], ["O", 0.9439, 0.0078, 0.5336], ["B", 0.0797, 0.0609, 0.836], ["O", 0.7078, 0.5604, 0.9696], ["O", 0.028, 0.2188, 0.962], ["O", 0.1206, 0.6371, 0.3848], ["O", 0.8864, 0.859, 0.8891], ["O", 0.0143, 0.0255, 0.4261], ["O", 0.8462, 0.6909, 0.7506], ["O", 0.2187, 0.7498, 0.7002], ["O", 0.7604, 0.2735, 0.6134], ["O", 0.9673, 0.3771, 0.8236], ["O", 0.8637, 0.0291, 0.7039], ["O", 0.8491, 0.8804, 0.58], ["O", 0.5233, 0.6994, 0.5309], ["B", 0.558, 0.8203, 0.5315], ["O", 0.1614, 0.4399, 0.7953], ["O", 0.2209, 0.9669, 0.433], ["O", 0.3519, 0.5516, 0.5959], ["B", 0.6531, 0.3382, 0.7553], ["O", 0.576, 0.5454, 0.9186], ["O", 0.8975, 0.8329, 0.4972], ["B", 0.2362, 0.1141, 0.7873], ["O", 0.0518, 0.6499, 0.6699], ["O", 0.5777, 0.3792, 0.782], ["B", 0.1751, 0.6671, 0.6746], ["O", 0.0914, 0.8083, 0.9019], ["O", 0.4616, 0.4878, 0.8651], ["O", 0.142, 0.5419, 0.5779], ["O", 0.8694, 0.3838, 0.9881], ["B", 0.7406, 0.3884, 0.5183], ["O", 0.4449, 0.6844, 0.6395], ["O", 0.4253, 0.5151, 0.5151], ["O", 0.0812, 0.953, 0.4854], ["O", 0.6201, 0.1274, 0.3997], ["O", 0.2024, 0.5706, 0.4571], ["B", 0.5565, 0.8197, 0.793], ["O", 0.1955, 0.2318, 0.7825]]}, "definitions": "The barrier for holes is the channel's valence edge less the insulator's, and that for electrons is the insulator's conduction edge less the channel's. By our own rule, the glass's valence edge passes over one filled level for every 20 anions, which in oxides usually puts it 0.2 to 0.7 eV under the highest, and with nitrogen can put it further. Its conduction edge passes over up to as many empty levels that are spread over fewer than ten atoms.", "run_times": ["r²SCAN and HSE06 on the channel's crystal in our DFT code (8 atoms): 26 s on 16 vCPUs (Intel Xeon).", "melt, quench and vibrations of the glass with PET-MAD, 6 runs (130 atoms): 1,594 to 1,760 s each on 4 vCPUs (Intel Xeon).", "r²SCAN relaxation of the glass in our DFT code, 6 runs (130 atoms): 505 to 1,236 s each on 16 vCPUs (AMD EPYC, Intel Xeon).", "levels of the glass in our DFT code, once with HSE06 and twice with dielectric-dependent PBE0, 6 runs (130 atoms): 222 to 370 s each on 16 vCPUs (AMD EPYC, Intel Xeon).", "melt and quench of the insulator on the channel with PET-MAD, 10 runs (249 atoms): 623 to 1,571 s each on 16 vCPUs (AMD EPYC, Intel Xeon).", "r²SCAN relaxation of the stack in our DFT code, 10 runs (249 atoms): 131 to 528 s each on 16 vCPUs (AMD EPYC, Intel Xeon)."]}